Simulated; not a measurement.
{"formula": "MgHf4InC2", "space_group": "P-6m2", "property": "electric field gradients and quadrupole couplings", "method": {"name": "r²SCAN", "program": "dft", "known_error": "In our tests on 74 crystals, 83 quadrupole couplings of various elements lay typically 10% from the measured ones, and within 25% four times in five, though small ones can be far off."}, "notes": ["The gradients are for atoms at rest. Vzz is the tensor's principal value of largest size. A coupling is the size of eQVzz/h, for the isotope's tabulated quadrupole moment Q (Stone, IAEA, INDC(NDS)-0833, 2021). A site's number counts its element's sites in the structure's order.", "Spin–orbit coupling is left out, which can move the gradients at and beside Hf and In. In our tests it moved some heavy elements' by next to nothing, and Bi's in Bi₂Se₃ by over half."], "values": {"sites": {"Mg": {"Vzz_1e21_V_per_m2": -2.72, "asymmetry": 0.0, "isotope": "25Mg", "quadrupole_coupling_size_MHz": 13.1, "highest_NQR_line_MHz": 3.92}, "Hf1": {"Vzz_1e21_V_per_m2": 12.1, "asymmetry": 0.0, "isotope": "177Hf", "quadrupole_coupling_size_MHz": 982, "highest_NQR_line_MHz": 210}, "Hf2": {"Vzz_1e21_V_per_m2": 14.1, "asymmetry": 0.0, "isotope": "177Hf", "quadrupole_coupling_size_MHz": 1147, "highest_NQR_line_MHz": 246}, "In": {"Vzz_1e21_V_per_m2": -26.2, "asymmetry": 0.0, "Vzz_axis": "along c", "isotope": "115In", "quadrupole_coupling_size_MHz": 489, "highest_NQR_line_MHz": 81.5}, "C": {"Vzz_1e21_V_per_m2": 0.24, "asymmetry": 0.0}}}, "structure": {"cell": {"a": 3.297, "c": 15.231}, "sites": [["Mg", "1a", 0, 0, 0], ["Hf", "2g", 0, 0, 0.3366], ["Hf", "2h", "1/3", "2/3", 0.1755], ["In", "1d", "1/3", "2/3", 0.5], ["C", "2i", "2/3", "1/3", 0.2567]], "relaxed_in": "r²SCAN", "starting_structure": "a calculated one from the Open Quantum Materials Database"}, "ground_state": {"method": "r²SCAN", "program": "dft", "energy_above_hull_meV_per_atom": 26, "magnetic_order": "none"}, "notes_on_the_results": {"notes": ["By Löwdin's projections, In's p orbital along the axis of Vzz holds 1.07 electrons, and the two across it 0.63 each on average. These counts move charge from anions to cations, so they compare only between sites with like neighbours, and to about 0.03 electron. In our tests such counts followed large changes of a gradient, but not always those of about 10%.", "At Mg, Hf1, Hf2 and C, a coarser mesh of k-points may change the gradient by up to a quarter, or by 0.04 × 10²¹ V/m² where it is small."]}, "run_times": {"this_property": ["r²SCAN single point with electric field gradients (8 atoms, 3,750 k-points): 23 s on 16 vCPUs (AMD EPYC).", "r²SCAN single point with electric field gradients (8 atoms, 1,805 k-points): 41 s on 4 vCPUs (AMD EPYC).", "r²SCAN single point (8 atoms, 900 k-points): 41 s on 4 vCPUs (AMD EPYC).", "Together these used 12 vCPU-minutes."]}}